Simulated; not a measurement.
{"formula": "Hf4ZrMnSb2", "space_group": "I4/mcm", "property": "orbital make-up of the electronic states", "method": {"name": "r²SCAN, with Löwdin's projections of the states", "program": "our DFT code", "known_error": "In our tests on 61 crystals, our DFT code and VASP agreed within 0.05 eV on a centre and 1 point on a share nine times in ten, but another choice of orbitals often changes a share by 10 to 60% of itself, and typically moves a centre by 0.1 eV, or by 0.3 for an early metal's d and 0.7 for a metal's p."}, "notes": ["Our DFT code projects the states on free atoms' orbitals, made orthogonal by Löwdin's method, and our own script averages over energy, so counts and shares are approximate.", "A shell's centre is the mean energy of the middle 80% of its filled states, over all its element's atoms, and its marks are the means around their 10% and 90% points. Its count includes its share of the bonds, so a formally empty shell has one too.", "Energies are from the Fermi level, and states are counted down to −12 eV, or −17 for Hf 5d, Zr 4d, Sb 5s and Sb 5p. A shell may have gaps between its marks, so its centre is a mean and needn't be a level. Weight in a distant band can pull a mark far out, and the centre too.", "Densities of states are of both spins, and are converged to about 5%, except beside narrow peaks and in dips. Those at the Fermi level are averaged over about 0.1 eV, so beside a steep edge they take in its tail.", "The rest of the states lies in shells that aren't named, such as most elements' outer s, or in no orbital, as between the atoms. Most metals' empty p shells aren't projected on, so their neighbours' counts and shares take in part of that weight.", "These states are calculated without spin–orbit coupling, which would split Hf 5d and Sb 5p.", "The remaining notes are on the crystal's structure and ground state.", "r²SCAN can give a metal moments that are too large, or that the real one lacks, and can choose the wrong order."], "structure": {"cell": {"a": 10.998, "c": 5.511}, "sites": [["Hf", "16k", 0.0724, 0.2042, 0], ["Zr", "4b", 0, 0.5, 0.25], ["Mn", "4a", 0, 0, 0.25], ["Sb", "8h", 0.1645, 0.6645, 0]], "relaxed_in": "r²SCAN", "starting_structure": "a calculated one, made by putting other elements into a structure from the Materials Project or the Crystallography Open Database and relaxing it with the learned potential PET-OMat"}, "values": {"filled_shells": {"Hf 5d": {"electrons_per_atom": 3.1, "centre_eV": -2.01, "lower_mark_eV": -5.3, "upper_mark_eV": -0.4}, "Zr 4d": {"electrons_per_atom": 3.4, "centre_eV": -1.83, "lower_mark_eV": -5.4, "upper_mark_eV": -0.3}, "Mn 3d": {"electrons_per_atom": 5.7, "centre_eV": -2.32, "lower_mark_eV": -3.4, "upper_mark_eV": -0.9}, "Sb 5s": {"electrons_per_atom": 1.4, "centre_eV": -10.5, "lower_mark_eV": -11.2, "upper_mark_eV": -7.9}, "Sb 5p": {"electrons_per_atom": 3.6, "centre_eV": -3.88, "lower_mark_eV": -5.6, "upper_mark_eV": -1.9}}, "states_at_the_fermi_level_per_eV_per_atom": 0.7, "mean_states_per_eV_per_atom_in_ranges_from_the_fermi_level": {"−1.5 to 0 eV": 0.87, "−0.3 to 0 eV": 0.72, "0 to 0.3 eV": 0.78, "0 to 1.5 eV": 0.75}, "shares_at_the_fermi_level_percent": {"Hf 5d": 56, "Zr 4d": 19, "Mn 3d": 11, "Sb 5p": 3, "Sb 5s": 1, "the rest": 10}, "states_at_the_fermi_level_per_eV_per_atom_of_its_element": {"Hf 5d": 0.79, "Zr 4d": 1.06, "Mn 3d": 0.62, "Sb 5s": 0.015, "Sb 5p": 0.094}}, "ground_state": {"method": "r²SCAN", "program": "our DFT code", "energy_above_hull_meV_per_atom": 11, "magnetic_order": "ferromagnetic"}, "notes_on_the_results": {"notes": ["Within 1.5 eV of the Fermi level the density of states, per eV and atom and averaged over about 0.1 eV, is highest (1.11) at −1.05 eV. Within 1.5 eV of the Fermi level it is lowest (0.45) at +0.60 eV."]}, "run_times": {"this_property": ["Our DFT code, r²SCAN single point with density of states (16 atoms, 7×7×7 k-mesh, 13×13×13 k-mesh for the density of states, spin-polarised): 5.2 min on 16 vCPUs (Intel Xeon)."]}}